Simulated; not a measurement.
{"formula": "ZnAs2", "space_group": "P2_1/c", "property": "barrier to an atom's migration", "of": {"atom": "Zn", "mechanism": "vacancy", "path": "the easiest that leads in all three directions"}, "method": {"name": "r²SCAN in a supercell, on paths from nudged elastic bands in the learned potential PET-MAD", "program": "The DFT code, with UPET 0.3.1 and ASE 3.30 for the paths", "known_error": ""}, "notes": ["The barrier is the least energy, above the lowest form of one isolated vacancy, at which the hops that were found join into one network in three directions. The energy to make the vacancy, its binding to other defects, and zero-point motion are left out.", "The supercell has 48 atoms and repeats every 10.9 Å, with the crystal's lattice held. The supercell is neutral, but its vacancy may pass charge to the crystal's bands, and a real one may be charged.", "The potential's own figures come from structures that the learned potential PET-MAD relaxed and DFT didn't. The potential was trained on r²SCAN.", "For such a defect a potential can be much farther from DFT than for a simple ion in a salt.", "An element's sites are numbered in the order in which the structure lists them.", "The search follows a limited number of forms and hops, and can miss a lower path.", "Fixed settings of the search for hops, unless a run says otherwise: BFGS relaxes the defect's forms to 0.015 eV/Å or for 150 steps, whichever comes first. Each hop is first relaxed halfway along, in up to 5 of the roomiest ways past the atoms in between. Only hops that may bear on a barrier, and a few more, get a band, by one of those ways. Another way gets one only if its middle lies below that band's top, so a lower way can be missed. A band starts with 5 to 9 images between its ends, and has springs of 1 eV/Å² and the improved tangent. FIRE moves it to 0.3 eV/Å or for 25 steps, and then, with its top image climbing and looser limits for the others, to 0.04 eV/Å or for 80 steps. A band that passes a resting place is split there. A top image that hasn't settled is then moved on its own, by BFGS. A hop is given up if its ends relax to other places, if over 0.12 eV/Å is left on its top image, or if an atom jumps over 2.2 Å between images. In a larger cell BFGS relaxes each form and saddle to 0.01 eV/Å or for 110 steps, with a saddle kept from moving along its unstable mode, or along its band if none is found. It counts as lost there if its fastest atom's distance to one of its 4 nearest neighbours changes by over 0.3 Å. Any band still running 120 minutes into the search is stopped, and so is any relaxation at 180 minutes.", "Fixed settings of the denser bands in PET-MAD: up to 12 hops that still have no saddle, and may decide the easiest path or the barrier that was asked for, get such bands from two starts, and keep the lower. Those have 7 to 35 images between their ends, whatever number the run has set, and springs of 5 eV/Å². FIRE moves them whole for up to 250 steps, and only then do their top images climb, by BFGS. They are given up 220 minutes into the search, and in this potential the search's other two limits on time are 180 minutes longer than usual.", "Fixed settings of DFT's correction of a hop: it takes up to 10 quasi-Newton steps, which start from the potential's force constants and move no atom over 0.2 Å. They end once the next is predicted to change the energy by under 0.02 eV, or 0.06 after the last that is allowed, and that change is added. A saddle whose first forces reach 0.15 eV/Å (rms) is also tested by a step off it, if any step is left."], "caution": "Some of these results are doubtful; see the notes after them.", "structure": {"cell": {"a": 9.274, "b": 7.69, "c": 8.015, "beta": 102.48}, "sites": [["Zn", "4e", 0.0817, 0.2493, 0.3946], ["Zn", "4e", 0.3888, 0.6002, 0.2232], ["As", "4e", 0.067, 0.7442, 0.8924], ["As", "4e", 0.2377, 0.5127, 0.4329], ["As", "4e", 0.2434, 0.5082, 0.9364], ["As", "4e", 0.3852, 0.5759, 0.7194]], "relaxed_in": "r²SCAN", "starting_structure": "a measured one from the Crystallography Open Database"}, "values": {"barrier_in_all_three_directions_eV": 1.96, "hops_calculated_in_DFT": [{"between": "Zn1 and Zn1", "length_Å": 4.01, "direction": "along c", "saddle_above_the_lowest_form_eV": 1.27}, {"between": "Zn1 and Zn2", "length_Å": 4.36, "saddle_above_the_lowest_form_eV": 1.96}, {"between": "Zn1 and Zn1", "length_Å": 4.6, "saddle_above_the_lowest_form_eV": 1.96}, {"between": "Zn1 and Zn2", "length_Å": 4.36, "saddle_above_the_lowest_form_eV": 2.01}, {"between": "Zn1 and Zn1", "length_Å": 4.58, "saddle_above_the_lowest_form_eV": 2.1}, {"between": "Zn1 and Zn2", "length_Å": 4.41, "saddle_above_the_lowest_form_eV": 2.16}, {"between": "Zn1 and Zn2", "length_Å": 5.32, "saddle_above_the_lowest_form_eV": 2.27}, {"between": "Zn1 and Zn1", "length_Å": 4.58, "saddle_above_the_lowest_form_eV": 2.39}, {"between": "Zn1 and Zn2", "length_Å": 5.32, "saddle_above_the_lowest_form_eV": 2.39}], "energy_above_the_lowest_form_eV": {"Zn1": 0.0, "Zn2": 0.34}, "neighbours_of_the_moving_atom": {"at_the_limiting_saddle": "4 As at 2.41 to 2.48 Å", "nearest_other_atom_there": "As at 3.42 Å", "nearest_As_there_had_they_not_moved": "2.29 to 2.38 Å", "nearest_As_when_it_is_on_its_lattice_site": "4 at 2.41 to 2.47 Å"}, "by_the_learned_potential_alone": {"barrier_in_all_three_directions_without_size_correction_eV": 2.02, "energies_along_the_limiting_hop_without_size_correction_eV": [0.0, 0.22, 0.8, 1.43, 1.99, 2.26, 2.02, 1.48, 0.83, 0.21, 0.01], "limiting_hop_bows_by_Å": 0.3}}, "ground_state": {"method": "r²SCAN", "program": "dft", "energy_above_hull_meV_per_atom": 0, "magnetic_order": "none"}, "notes_on_the_results": {"notes": ["As the potential relaxes it in this supercell, without DFT, the vacancy is lowest at Zn1. It is 0.08 eV higher at Zn2.", "The path also needs 1 other kind of hop, with a lower saddle, which this calculation left to the potential.", "The barrier isn't corrected for the strain between the defect and its periodic copies, which is often worth 0.1 eV. The potential's correction, from a cell of 288 atoms (18.8 Å), wasn't applied, since the potential misses r²SCAN's energy for a form or saddle here by over 0.2 eV. With the larger cell's energies, the potential's own barrier would go from 2.02 to 1.95 eV. No elastic band was run there, and its forms and saddles were only relaxed again, so one of them may have turned into another.", "With the vacancy at rest the supercell has an empty level that is no higher than the top of the crystal's valence band, so the vacancy itself is probably charged.", "The supercell's net moment is 0.5 μB with the vacancy at rest, and 0.0 at the saddle. Each was started from one pattern of spins, and other states of the spins or orbitals, which weren't searched, could shift the barrier.", "On the potential's vacancy and saddle, r²SCAN found forces of 0.17 eV/Å (rms). Relaxing them in r²SCAN moved atoms by up to 0.07 Å. That took 1 step for the vacancy and 1 step for the saddle.", "Of 17 candidate hops, the potential has a finished band for 15. With no correction for the cell's size, it has the limiting hop's top at 2.26 eV. The lowest hops that this calculation left to the potential are one from Zn2 to Zn2, of 4.34 Å, with its top at 1.44 eV; one from Zn2 to Zn2, of 4.73 Å, at 2.18 eV; one from Zn2 to Zn2, of 4.62 Å in the bc plane, at 2.18 eV. Those with no finished band include one from Zn1 to Zn2, of 5.96 Å, whose roughly relaxed middle lies at 3.35 eV.", "The easiest path, which crosses the crystal along c, takes 1.27 eV, by a calculation that rests partly on structures which only the potential relaxed.", "In the supercell the potential has 1.44 eV for the saddle that limits its own easiest path, and on the same structures, with no atom moved, a second potential, PET-OMat, has 1.46 eV.", "The remaining notes are on the crystal's structure and ground state.", "At its size, the gap in r²SCAN is typically 20 to 40% too narrow, by our tests, and can be under half the real one."]}, "run_times": {"this_property": ["The learned potential PET-MAD, relaxations and nudged elastic bands for a vacancy's hops, then single points of the smaller cell in PET-OMat (47 atoms, at least 15 paths, minima and saddles relaxed again with 287 atoms): 13 min on 16 vCPUs (AMD EPYC).", "The learned potential PET-MAD, finite-difference Hessian to precondition DFT's steps, 11 runs (47 atoms): 21 to 52 s each on 4 vCPUs, summing to 6.2 min.", "r²SCAN single point, 31 runs (47 atoms, 4 k-points, spin-polarised): 14 to 78 s each on 16 vCPUs, summing to 18 min.", "Together these used 8.7 vCPU-hours."]}}